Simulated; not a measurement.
{"series": "A molecule breaks one of a surface atom's bonds (the etchant: HF; the proton's relay: none; the surface: amorphous Si₃N₄ with 4.3 NH₂ and 4.3 NH per nm²; the site: 1; the bond: to *N (a back bond); the atom's bonds to the solid: 3)", "what_changes": "the atom's end groups", "about": "These values are gathered from the members' own records, and the series may have further members that aren't given here. A pair of members is compared in the methods that have both. The methods disagree on it if two put it in opposite orders, each by more than any stated margin, and it's otherwise too close to tell if one is within that margin. Signs are counted likewise. A percentage is null where the mean size is within the margin. Agreement between methods doesn't show that they're right.", "quantities": [{"quantity": "the barrier from the lowest earlier minimum on the surface to the saddle, in eV", "methods_and_checks": ["Plane-wave PAW DFT on slabs in VASP 6.6.1, with no zero-point terms. A learned potential proposed the structures, r²SCAN+rVV10 converged them, and any other method is a single point on those. Where 17 saddles from the same search were set against experiments, mostly for small molecules on silicon and metals, r²SCAN+rVV10's energy from the gas was off by 0.38 eV on average (70% of their mean size), and too low in 16. Against seven measured activation energies of eliminations from silanes, halodisilanes and germanes in the gas, r²SCAN+rVV10 with zero-point terms was off by 0.18 eV on average (8%), and missed our mark on the changes between like reactions (0.28 eV off, or about 100% of their mean size). On those molecules ωB97M-V (7%) and CCSD(T) (5%) met our marks. The highest step of one atom's removal didn't predict the measured activation energies of eight whole etches of Si and SiO₂, and missed our mark. Three of those, all by halogens or their atoms, had a stage for which no path to a stable product was found, and the other five were off by 0.8 eV on average (about 80%). These checks, and any counts of repeated searches, are from calculations in our DFT code, another code. The quickest 26 of 28 steps that were searched afresh in both codes had the same sort of outcome, though in one a search found only a part of the path. Their r²SCAN+rVV10 barriers and other energies differed by a mean 0.018 eV (under 2%), and by at most 0.05 eV but for two reaction energies (0.13 and 0.28 eV), whose searches probably found different products. The other 2 weren't compared. RPBE has no dispersion term, so can put a state that dispersion binds, as it does a large adsorbed molecule, far too high. The methods' agreement is therefore also counted without it."], "members": [{"member": "(NH₂)", "note": "Its own record lists a doubt.", "r²SCAN+rVV10": 0.9, "HSE06-D3(BJ)": 1.02, "rev-vdW-DF2": 0.86, "RPBE": 1.05}, {"member": "F", "note": "Its own record lists a doubt.", "r²SCAN+rVV10": 1.18, "HSE06-D3(BJ)": 1.33, "rev-vdW-DF2": 1.15, "RPBE": 1.35}], "agreement": {"margin": 0.03, "all methods but RPBE": {"on_each_member's_sign": {"agree": 2, "disagree": 0}, "on_each_pair's_order": {"agree": 1, "disagree": 0}}, "all methods": {"on_each_member's_sign": {"agree": 2, "disagree": 0}, "on_each_pair's_order": {"agree": 1, "disagree": 0}}, "HSE06-D3(BJ) against r²SCAN+rVV10": {"on_each_member's_sign": {"agree": 2, "disagree": 0}, "on_each_pair's_order": {"agree": 1, "disagree": 0}, "mean_difference": 0.135, "mean_absolute_difference_as_percent_of_the_mean_size": 13.0, "mean_absolute_difference_in_changes_between_members_as_percent_of_their_mean_size": 10.7}, "rev-vdW-DF2 against r²SCAN+rVV10": {"on_each_member's_sign": {"agree": 2, "disagree": 0}, "on_each_pair's_order": {"agree": 1, "disagree": 0}, "mean_difference": -0.035, "mean_absolute_difference_as_percent_of_the_mean_size": 3.4, "mean_absolute_difference_in_changes_between_members_as_percent_of_their_mean_size": 3.6}, "RPBE against r²SCAN+rVV10": {"on_each_member's_sign": {"agree": 2, "disagree": 0}, "on_each_pair's_order": {"agree": 1, "disagree": 0}, "mean_difference": 0.16, "mean_absolute_difference_as_percent_of_the_mean_size": 15.4, "mean_absolute_difference_in_changes_between_members_as_percent_of_their_mean_size": 7.1}}}, {"quantity": "the largest rise on the whole way from the reactants to the products, any desorption included, in eV", "methods_and_checks": ["Plane-wave PAW DFT on slabs in VASP 6.6.1, with no zero-point terms. A learned potential proposed the structures, r²SCAN+rVV10 converged them, and any other method is a single point on those. Where 17 saddles from the same search were set against experiments, mostly for small molecules on silicon and metals, r²SCAN+rVV10's energy from the gas was off by 0.38 eV on average (70% of their mean size), and too low in 16. Against seven measured activation energies of eliminations from silanes, halodisilanes and germanes in the gas, r²SCAN+rVV10 with zero-point terms was off by 0.18 eV on average (8%), and missed our mark on the changes between like reactions (0.28 eV off, or about 100% of their mean size). On those molecules ωB97M-V (7%) and CCSD(T) (5%) met our marks. The highest step of one atom's removal didn't predict the measured activation energies of eight whole etches of Si and SiO₂, and missed our mark. Three of those, all by halogens or their atoms, had a stage for which no path to a stable product was found, and the other five were off by 0.8 eV on average (about 80%). These checks, and any counts of repeated searches, are from calculations in our DFT code, another code. The quickest 26 of 28 steps that were searched afresh in both codes had the same sort of outcome, though in one a search found only a part of the path. Their r²SCAN+rVV10 barriers and other energies differed by a mean 0.018 eV (under 2%), and by at most 0.05 eV but for two reaction energies (0.13 and 0.28 eV), whose searches probably found different products. The other 2 weren't compared. RPBE has no dispersion term, so can put a state that dispersion binds, as it does a large adsorbed molecule, far too high. The methods' agreement is therefore also counted without it."], "members": [{"member": "(NH₂)", "note": "Its own record lists a doubt.", "r²SCAN+rVV10": 0.9, "HSE06-D3(BJ)": 1.02, "rev-vdW-DF2": 0.86, "RPBE": 1.05}, {"member": "F", "note": "Its own record lists a doubt.", "r²SCAN+rVV10": 1.18, "HSE06-D3(BJ)": 1.33, "rev-vdW-DF2": 1.15, "RPBE": 1.35}], "agreement": {"margin": 0.03, "all methods but RPBE": {"on_each_member's_sign": {"agree": 2, "disagree": 0}, "on_each_pair's_order": {"agree": 1, "disagree": 0}}, "all methods": {"on_each_member's_sign": {"agree": 2, "disagree": 0}, "on_each_pair's_order": {"agree": 1, "disagree": 0}}, "HSE06-D3(BJ) against r²SCAN+rVV10": {"on_each_member's_sign": {"agree": 2, "disagree": 0}, "on_each_pair's_order": {"agree": 1, "disagree": 0}, "mean_difference": 0.135, "mean_absolute_difference_as_percent_of_the_mean_size": 13.0, "mean_absolute_difference_in_changes_between_members_as_percent_of_their_mean_size": 10.7}, "rev-vdW-DF2 against r²SCAN+rVV10": {"on_each_member's_sign": {"agree": 2, "disagree": 0}, "on_each_pair's_order": {"agree": 1, "disagree": 0}, "mean_difference": -0.035, "mean_absolute_difference_as_percent_of_the_mean_size": 3.4, "mean_absolute_difference_in_changes_between_members_as_percent_of_their_mean_size": 3.6}, "RPBE against r²SCAN+rVV10": {"on_each_member's_sign": {"agree": 2, "disagree": 0}, "on_each_pair's_order": {"agree": 1, "disagree": 0}, "mean_difference": 0.16, "mean_absolute_difference_as_percent_of_the_mean_size": 15.4, "mean_absolute_difference_in_changes_between_members_as_percent_of_their_mean_size": 7.1}}}, {"quantity": "the saddle's energy from the gas, in eV", "methods_and_checks": ["Plane-wave PAW DFT on slabs in VASP 6.6.1, with no zero-point terms. A learned potential proposed the structures, r²SCAN+rVV10 converged them, and any other method is a single point on those. Where 17 saddles from the same search were set against experiments, mostly for small molecules on silicon and metals, r²SCAN+rVV10's energy from the gas was off by 0.38 eV on average (70% of their mean size), and too low in 16. Against seven measured activation energies of eliminations from silanes, halodisilanes and germanes in the gas, r²SCAN+rVV10 with zero-point terms was off by 0.18 eV on average (8%), and missed our mark on the changes between like reactions (0.28 eV off, or about 100% of their mean size). On those molecules ωB97M-V (7%) and CCSD(T) (5%) met our marks. The highest step of one atom's removal didn't predict the measured activation energies of eight whole etches of Si and SiO₂, and missed our mark. Three of those, all by halogens or their atoms, had a stage for which no path to a stable product was found, and the other five were off by 0.8 eV on average (about 80%). These checks, and any counts of repeated searches, are from calculations in our DFT code, another code. The quickest 26 of 28 steps that were searched afresh in both codes had the same sort of outcome, though in one a search found only a part of the path. Their r²SCAN+rVV10 barriers and other energies differed by a mean 0.018 eV (under 2%), and by at most 0.05 eV but for two reaction energies (0.13 and 0.28 eV), whose searches probably found different products. The other 2 weren't compared. RPBE has no dispersion term, so can put a state that dispersion binds, as it does a large adsorbed molecule, far too high. The methods' agreement is therefore also counted without it."], "members": [{"member": "(NH₂)", "note": "Its own record lists a doubt.", "r²SCAN+rVV10": -0.12, "HSE06-D3(BJ)": 0.08, "rev-vdW-DF2": -0.11, "RPBE": 0.41}, {"member": "F", "note": "Its own record lists a doubt.", "r²SCAN+rVV10": 0.38, "HSE06-D3(BJ)": 0.57, "rev-vdW-DF2": 0.41, "RPBE": 0.92}], "agreement": {"margin": 0.03, "all methods but RPBE": {"on_each_member's_sign": {"agree": 1, "disagree": 1}, "on_each_pair's_order": {"agree": 1, "disagree": 0}}, "all methods": {"on_each_member's_sign": {"agree": 1, "disagree": 1}, "on_each_pair's_order": {"agree": 1, "disagree": 0}}, "HSE06-D3(BJ) against r²SCAN+rVV10": {"on_each_member's_sign": {"agree": 1, "disagree": 1}, "on_each_pair's_order": {"agree": 1, "disagree": 0}, "mean_difference": 0.195, "mean_absolute_difference_as_percent_of_the_mean_size": 78.0, "mean_absolute_difference_in_changes_between_members_as_percent_of_their_mean_size": 2.0}, "rev-vdW-DF2 against r²SCAN+rVV10": {"on_each_member's_sign": {"agree": 2, "disagree": 0}, "on_each_pair's_order": {"agree": 1, "disagree": 0}, "mean_difference": 0.02, "mean_absolute_difference_as_percent_of_the_mean_size": 8.0, "mean_absolute_difference_in_changes_between_members_as_percent_of_their_mean_size": 4.0}, "RPBE against r²SCAN+rVV10": {"on_each_member's_sign": {"agree": 1, "disagree": 1}, "on_each_pair's_order": {"agree": 1, "disagree": 0}, "mean_difference": 0.535, "mean_absolute_difference_as_percent_of_the_mean_size": 214.0, "mean_absolute_difference_in_changes_between_members_as_percent_of_their_mean_size": 2.0}}}, {"quantity": "the adsorption energy, in eV", "methods_and_checks": ["Plane-wave PAW DFT on slabs in VASP 6.6.1, with no zero-point terms. A learned potential proposed the structures, r²SCAN+rVV10 converged them, and any other method is a single point on those. Where 17 saddles from the same search were set against experiments, mostly for small molecules on silicon and metals, r²SCAN+rVV10's energy from the gas was off by 0.38 eV on average (70% of their mean size), and too low in 16. Against seven measured activation energies of eliminations from silanes, halodisilanes and germanes in the gas, r²SCAN+rVV10 with zero-point terms was off by 0.18 eV on average (8%), and missed our mark on the changes between like reactions (0.28 eV off, or about 100% of their mean size). On those molecules ωB97M-V (7%) and CCSD(T) (5%) met our marks. The highest step of one atom's removal didn't predict the measured activation energies of eight whole etches of Si and SiO₂, and missed our mark. Three of those, all by halogens or their atoms, had a stage for which no path to a stable product was found, and the other five were off by 0.8 eV on average (about 80%). These checks, and any counts of repeated searches, are from calculations in our DFT code, another code. The quickest 26 of 28 steps that were searched afresh in both codes had the same sort of outcome, though in one a search found only a part of the path. Their r²SCAN+rVV10 barriers and other energies differed by a mean 0.018 eV (under 2%), and by at most 0.05 eV but for two reaction energies (0.13 and 0.28 eV), whose searches probably found different products. The other 2 weren't compared. RPBE has no dispersion term, so can put a state that dispersion binds, as it does a large adsorbed molecule, far too high. The methods' agreement is therefore also counted without it."], "members": [{"member": "(NH₂)", "note": "Its own record lists a doubt.", "r²SCAN+rVV10": -1.01, "HSE06-D3(BJ)": -0.94, "rev-vdW-DF2": -0.97, "RPBE": -0.64}, {"member": "F", "note": "Its own record lists a doubt.", "r²SCAN+rVV10": -0.8, "HSE06-D3(BJ)": -0.76, "rev-vdW-DF2": -0.75, "RPBE": -0.43}], "agreement": {"margin": 0.03, "all methods but RPBE": {"on_each_member's_sign": {"agree": 2, "disagree": 0}, "on_each_pair's_order": {"agree": 1, "disagree": 0}}, "all methods": {"on_each_member's_sign": {"agree": 2, "disagree": 0}, "on_each_pair's_order": {"agree": 1, "disagree": 0}}, "HSE06-D3(BJ) against r²SCAN+rVV10": {"on_each_member's_sign": {"agree": 2, "disagree": 0}, "on_each_pair's_order": {"agree": 1, "disagree": 0}, "mean_difference": 0.055, "mean_absolute_difference_as_percent_of_the_mean_size": 6.1, "mean_absolute_difference_in_changes_between_members_as_percent_of_their_mean_size": 14.3}, "rev-vdW-DF2 against r²SCAN+rVV10": {"on_each_member's_sign": {"agree": 2, "disagree": 0}, "on_each_pair's_order": {"agree": 1, "disagree": 0}, "mean_difference": 0.045, "mean_absolute_difference_as_percent_of_the_mean_size": 5.0, "mean_absolute_difference_in_changes_between_members_as_percent_of_their_mean_size": 4.8}, "RPBE against r²SCAN+rVV10": {"on_each_member's_sign": {"agree": 2, "disagree": 0}, "on_each_pair's_order": {"agree": 1, "disagree": 0}, "mean_difference": 0.37, "mean_absolute_difference_as_percent_of_the_mean_size": 40.9, "mean_absolute_difference_in_changes_between_members_as_percent_of_their_mean_size": 0.0}}}, {"quantity": "the reaction energy, in eV", "methods_and_checks": ["Plane-wave PAW DFT on slabs in VASP 6.6.1, with no zero-point terms. A learned potential proposed the structures, r²SCAN+rVV10 converged them, and any other method is a single point on those. Where 17 saddles from the same search were set against experiments, mostly for small molecules on silicon and metals, r²SCAN+rVV10's energy from the gas was off by 0.38 eV on average (70% of their mean size), and too low in 16. Against seven measured activation energies of eliminations from silanes, halodisilanes and germanes in the gas, r²SCAN+rVV10 with zero-point terms was off by 0.18 eV on average (8%), and missed our mark on the changes between like reactions (0.28 eV off, or about 100% of their mean size). On those molecules ωB97M-V (7%) and CCSD(T) (5%) met our marks. The highest step of one atom's removal didn't predict the measured activation energies of eight whole etches of Si and SiO₂, and missed our mark. Three of those, all by halogens or their atoms, had a stage for which no path to a stable product was found, and the other five were off by 0.8 eV on average (about 80%). These checks, and any counts of repeated searches, are from calculations in our DFT code, another code. The quickest 26 of 28 steps that were searched afresh in both codes had the same sort of outcome, though in one a search found only a part of the path. Their r²SCAN+rVV10 barriers and other energies differed by a mean 0.018 eV (under 2%), and by at most 0.05 eV but for two reaction energies (0.13 and 0.28 eV), whose searches probably found different products. The other 2 weren't compared. RPBE has no dispersion term, so can put a state that dispersion binds, as it does a large adsorbed molecule, far too high. The methods' agreement is therefore also counted without it."], "members": [{"member": "(NH₂)", "note": "Its own record lists a doubt. It's to the lowest product found. The path's own is -1.81 eV in r²SCAN+rVV10. ", "r²SCAN+rVV10": -2.14, "HSE06-D3(BJ)": -1.98, "rev-vdW-DF2": -1.9, "RPBE": -1.66}, {"member": "F", "note": "Its own record lists a doubt.", "r²SCAN+rVV10": -2.08, "HSE06-D3(BJ)": -1.93, "rev-vdW-DF2": -1.83, "RPBE": -1.57}], "agreement": {"margin": 0.03, "all methods but RPBE": {"on_each_member's_sign": {"agree": 2, "disagree": 0}, "on_each_pair's_order": {"agree": 1, "disagree": 0}}, "all methods": {"on_each_member's_sign": {"agree": 2, "disagree": 0}, "on_each_pair's_order": {"agree": 1, "disagree": 0}}, "HSE06-D3(BJ) against r²SCAN+rVV10": {"on_each_member's_sign": {"agree": 2, "disagree": 0}, "on_each_pair's_order": {"agree": 1, "disagree": 0}, "mean_difference": 0.155, "mean_absolute_difference_as_percent_of_the_mean_size": 7.3, "mean_absolute_difference_in_changes_between_members_as_percent_of_their_mean_size": 16.7}, "rev-vdW-DF2 against r²SCAN+rVV10": {"on_each_member's_sign": {"agree": 2, "disagree": 0}, "on_each_pair's_order": {"agree": 1, "disagree": 0}, "mean_difference": 0.245, "mean_absolute_difference_as_percent_of_the_mean_size": 11.6, "mean_absolute_difference_in_changes_between_members_as_percent_of_their_mean_size": 16.7}, "RPBE against r²SCAN+rVV10": {"on_each_member's_sign": {"agree": 2, "disagree": 0}, "on_each_pair's_order": {"agree": 1, "disagree": 0}, "mean_difference": 0.495, "mean_absolute_difference_as_percent_of_the_mean_size": 23.5, "mean_absolute_difference_in_changes_between_members_as_percent_of_their_mean_size": 50.0}}}]}